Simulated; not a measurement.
{"formula": "CsLaVSe4", "space_group": "P2_1/m", "property": "orbital make-up of the electronic states", "method": {"name": "r²SCAN+rVV10, with Löwdin's projections of the states", "program": "our DFT code", "known_error": "In our tests on 61 crystals, our DFT code and VASP agreed within 0.05 eV on a centre and 1 point on a share nine times in ten, but another choice of orbitals often changes a share by 10 to 60% of itself, and typically moves a centre by 0.1 eV, or by 0.3 for an early metal's d and 0.7 for a metal's p."}, "notes": ["Our DFT code projects the states on free atoms' orbitals, made orthogonal by Löwdin's method, and our own script averages over energy, so counts and shares are approximate.", "A shell's centre is the mean energy of the middle 80% of its filled states, over all its element's atoms, and its marks are the means around their 10% and 90% points. Its count includes its share of the bonds, so a formally empty shell has one too.", "Energies are from the valence-band top, and states are counted down to −12 eV, or −17 for Cs 5p, La 5d, V 3d and Se 4p. A shell may have gaps between its marks, so its centre is a mean and needn't be a level. Weight in a distant band can pull a mark far out, and the centre too.", "The shares of the highest filled and the lowest empty state are means over any states that are degenerate with them. Those within 0.3 eV can differ, since a flatter band nearby can outweigh that state.", "The rest of the states lies in shells that aren't named, such as most elements' outer s, or in no orbital, as between the atoms. Most metals' empty p shells aren't projected on, so their neighbours' counts and shares take in part of that weight.", "The empty d shell of Cs isn't projected on, so the other atoms' shares take in part of that weight.", "The d shell of La is wide enough to take in part of the neighbours' states, so its weight in the filled states can be too high.", "The f shell of La is empty in the free atom, so its count is mixed in from other states, and its weight in the filled states depends much on the projection.", "These states are calculated without spin–orbit coupling, which would split Cs 5p and Se 4p.", "The remaining notes are on the crystal's structure and ground state.", "r²SCAN+rVV10 can choose the wrong magnetic order, or give one to a crystal that really has none."], "caution": "The crystal's structure or ground state is in some doubt; see the notes after the results.", "values": {"filled_shells": {"Cs 5p": {"electrons_per_atom": 6.0, "centre_eV": -8.82, "lower_mark_eV": -8.9, "upper_mark_eV": -8.7}, "La 5d": {"electrons_per_atom": 1.8, "centre_eV": null, "lower_mark_eV": null, "upper_mark_eV": -1.8}, "La 4f": {"electrons_per_atom": 0.2, "centre_eV": -2.21, "lower_mark_eV": -3.5, "upper_mark_eV": -1.0}, "V 3d": {"electrons_per_atom": 3.7, "centre_eV": -2.68, "lower_mark_eV": -5.0, "upper_mark_eV": -0.3}, "Se 4p": {"electrons_per_atom": 4.6, "centre_eV": -2.85, "lower_mark_eV": -4.0, "upper_mark_eV": -1.7}}, "shares_within_0.3_eV_of_the_valence_band_top_percent": {"V 3d": 61, "Se 4p": 29, "La 5d": 5, "La 4f": 2, "the rest": 3}, "shares_within_0.3_eV_of_the_conduction_band_bottom_percent": {"V 3d": 66, "Se 4p": 24, "La 5d": 5, "La 4f": 2, "the rest": 4}, "shares_of_the_highest_filled_state_percent": {"V 3d": 59, "Se 4p": 32, "La 5d": 7, "La 4f": 1, "the rest": 2}, "shares_of_the_lowest_empty_state_percent": {"V 3d": 69, "Se 4p": 20, "La 5d": 4, "La 4f": 2, "the rest": 5}, "other_spins_edge_below_the_valence_band_top_eV": 1.18, "other_spins_edge_above_the_conduction_band_bottom_eV": 0.66, "top_and_bottom_have_opposite_spins": false}, "structure": {"cell": {"a": 6.906, "b": 7.01, "c": 9.729, "beta": 108.94}, "sites": [["Cs", "2e", 0.2404, 0.25, 0.4391], ["La", "2e", 0.2765, 0.25, 0.9561], ["V", "2e", 0.7202, 0.25, 0.8287], ["Se", "2e", 0.9085, 0.25, 0.0715], ["Se", "2e", 0.9066, 0.25, 0.6718], ["Se", "4f", 0.4846, 0.503, 0.7886]], "relaxed_in": "r²SCAN+rVV10", "starting_structure": "a calculated one from the Alexandria database"}, "ground_state": {"method": "r²SCAN+rVV10", "program": "our DFT code", "energy_above_hull_meV_per_atom": 62, "magnetic_order": "ferromagnetic", "kind_of_order_is_decided_in_this_method": false}, "notes_on_the_results": {"notes": ["Part of La 5d lies far down, among the s bands, which pull its lower mark down to −11.6 eV, and can pull its centre too, which comes out at −3.73 eV, so neither is given as a value.", "The highest energy at which Cs 5p holds most of the states is −8.71 eV, and the next band begins 4.05 eV above that.", "The remaining notes are on the crystal's structure and ground state.", "The magnetic order is undecided, since the lowest states are too close to rank with confidence.", "The gap depends on the order: in r²SCAN+rVV10 and on the same k-points, another state, with opposed spins and no net moment, has a gap that is 0.09 eV wider.", "Calculated moments can open a gap as narrow as this crystal's in one that is really a metal, as r²SCAN's do in TaSe₂, though a real gap may also be wider."]}, "run_times": {"this_property": ["Our DFT code, r²SCAN+rVV10 single point with density of states (14 atoms, 80 k-points, 432-point k-mesh for the density of states, spin-polarised): 3.5 min on 16 vCPUs (Intel Xeon)."]}}